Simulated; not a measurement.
{"series": "A molecule parts over two of the surface's atoms (the proton's relay: none; the surface: bare α-Al₂O₃(1-102); the atoms to which its halves are drawn: Al and O)", "what_changes": "the etchant", "about": "These values are gathered from the members' own records, and the series may have further members that aren't given here. A pair of members is compared in the methods that have both. The methods disagree on it if two put it in opposite orders, each by more than any stated margin, and it's otherwise too close to tell if one is within that margin. Signs are counted likewise. A percentage is null where the mean size is within the margin. Agreement between methods doesn't show that they're right.", "quantities": [{"quantity": "the largest rise on the whole way from the reactants to the products, any desorption included, in eV", "methods_and_checks": ["Plane-wave PAW DFT on slabs in VASP 6.6.1, with no zero-point terms. A learned potential proposed the structures, r²SCAN+rVV10 converged them, and any other method is a single point on those. This sort of step hasn't been checked against measurements. Where 17 saddles from the same search were set against experiments, mostly for small molecules on silicon and metals, r²SCAN+rVV10's energy from the gas was off by 0.38 eV on average (70% of their mean size), and too low in 16. These checks, and any counts of repeated searches, are from calculations in our DFT code, another code. The quickest 26 of 28 steps that were searched afresh in both codes had the same sort of outcome, though in one a search found only a part of the path. Their r²SCAN+rVV10 barriers and other energies differed by a mean 0.018 eV (under 2%), and by at most 0.05 eV but for two reaction energies (0.13 and 0.28 eV), whose searches probably found different products. The other 2 weren't compared. RPBE has no dispersion term, so can put a state that dispersion binds, as it does a large adsorbed molecule, far too high. The methods' agreement is therefore also counted without it."], "members": [{"member": "HBr", "note": "No saddle was found.", "r²SCAN+rVV10": 0.0}, {"member": "HF", "note": "No saddle was found.", "r²SCAN+rVV10": 0.0}]}, {"quantity": "the reaction energy, in eV", "methods_and_checks": ["Plane-wave PAW DFT on slabs in VASP 6.6.1, with no zero-point terms. A learned potential proposed the structures, r²SCAN+rVV10 converged them, and any other method is a single point on those. This sort of step hasn't been checked against measurements. Where 17 saddles from the same search were set against experiments, mostly for small molecules on silicon and metals, r²SCAN+rVV10's energy from the gas was off by 0.38 eV on average (70% of their mean size), and too low in 16. These checks, and any counts of repeated searches, are from calculations in our DFT code, another code. The quickest 26 of 28 steps that were searched afresh in both codes had the same sort of outcome, though in one a search found only a part of the path. Their r²SCAN+rVV10 barriers and other energies differed by a mean 0.018 eV (under 2%), and by at most 0.05 eV but for two reaction energies (0.13 and 0.28 eV), whose searches probably found different products. The other 2 weren't compared. RPBE has no dispersion term, so can put a state that dispersion binds, as it does a large adsorbed molecule, far too high. The methods' agreement is therefore also counted without it."], "members": [{"member": "HBr", "note": "Its path ends as Br (on 1 Al) + H (on 1 O).", "r²SCAN+rVV10": -2.05, "HSE06-D3(BJ)": -2.14, "rev-vdW-DF2": -1.9, "RPBE": -1.42}, {"member": "HF", "note": "Its path ends as F (on 1 Al) + H (on 1 O).", "r²SCAN+rVV10": -2.26, "HSE06-D3(BJ)": -2.11, "rev-vdW-DF2": -2.1, "RPBE": -1.75}], "agreement": {"margin": 0.03, "all methods but RPBE": {"on_each_member's_sign": {"agree": 2, "disagree": 0}, "on_each_pair's_order": {"agree": 0, "disagree": 0, "too_close_to_tell": 1}}, "all methods": {"on_each_member's_sign": {"agree": 2, "disagree": 0}, "on_each_pair's_order": {"agree": 0, "disagree": 0, "too_close_to_tell": 1}}, "HSE06-D3(BJ) against r²SCAN+rVV10": {"on_each_member's_sign": {"agree": 2, "disagree": 0}, "on_each_pair's_order": {"agree": 0, "disagree": 0, "too_close_to_tell": 1}, "mean_difference": 0.03, "mean_absolute_difference_as_percent_of_the_mean_size": 5.6, "mean_absolute_difference_in_changes_between_members_as_percent_of_their_mean_size": 114.3}, "rev-vdW-DF2 against r²SCAN+rVV10": {"on_each_member's_sign": {"agree": 2, "disagree": 0}, "on_each_pair's_order": {"agree": 1, "disagree": 0}, "mean_difference": 0.155, "mean_absolute_difference_as_percent_of_the_mean_size": 7.2, "mean_absolute_difference_in_changes_between_members_as_percent_of_their_mean_size": 4.8}, "RPBE against r²SCAN+rVV10": {"on_each_member's_sign": {"agree": 2, "disagree": 0}, "on_each_pair's_order": {"agree": 1, "disagree": 0}, "mean_difference": 0.57, "mean_absolute_difference_as_percent_of_the_mean_size": 26.5, "mean_absolute_difference_in_changes_between_members_as_percent_of_their_mean_size": 57.1}}}]}